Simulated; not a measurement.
{"formula": "Mn3Ir", "space_group": "Pm-3m", "property": "barrier to an atom's migration", "of": {"atom": "Mn", "mechanism": "vacancy", "path": "the easiest"}, "method": {"name": "r²SCAN in a supercell, on paths from nudged elastic bands in the learned potential PET-OMat", "program": "The DFT code, with UPET 0.3.1 and ASE 3.30 for the paths", "known_error": "For vacancies in eight pure metals in our tests, plain r²SCAN missed measured barriers by 0.12 eV on average."}, "notes": ["The barrier is the least energy, above the lowest form of one isolated vacancy, at which the hops that were found join into an endless path. The energy to make the vacancy, its binding to other defects, and zero-point motion are left out.", "The supercell has 64 atoms and repeats every 10.8 Å, with the crystal's lattice held. The vacancy is neutral, since the crystal is a metal.", "The potential's own values and the size corrections come from structures that the learned potential PET-OMat relaxed and DFT didn't. The potential was trained on PBE.", "Only hops between Mn's own sites were tried, though in an alloy a path through another element's may be lower.", "Each energy has its own size correction, for the strain between the defect and its periodic copies, which the potential finds in a cell of 256 atoms.", "Fixed settings of the search for hops, unless a run says otherwise: BFGS relaxes the defect's forms to 0.015 eV/Å or for 150 steps, whichever comes first. A band starts with 5 to 9 images between its ends, and has springs of 1 eV/Å² and the improved tangent. FIRE moves it to 0.3 eV/Å or for 25 steps, and then, with its top image climbing and looser limits for the others, to 0.04 eV/Å or for 80 steps. A band that passes a resting place is split there. A top image that hasn't settled is then moved on its own, by BFGS. A hop is given up if its ends relax to other places, if over 0.12 eV/Å is left on its top image, or if an atom jumps over 2.2 Å between images. In a larger cell BFGS relaxes each form and saddle to 0.01 eV/Å or for 110 steps, with a saddle kept from moving along its band. Any band still running 120 minutes into the search is stopped, and so is any relaxation at 180 minutes.", "Fixed settings of DFT's correction of a hop: it takes up to 10 quasi-Newton steps, which start from the potential's force constants and move no atom over 0.2 Å. They end once the next is predicted to change the energy by under 0.02 eV, or 0.06 after the last that is allowed, and that change is added. A saddle whose first forces reach 0.15 eV/Å (rms) is also tested by a step off it, if any step is left.", "The values leave out spin–orbit coupling.", "The remaining notes are on the crystal's structure and ground state.", "r²SCAN can give a metal moments that are too large, or that the real one lacks, and can choose the wrong order.", "r²SCAN's large moments on Mn made several metals' volumes over 5% too large in our tests."], "caution": "Some of these results are doubtful; see the notes after them.", "structure": {"cell": {"a": 3.817}, "sites": [["Mn", "3c", 0, 0.5, 0.5], ["Ir", "1a", 0, 0, 0]], "relaxed_in": "r²SCAN", "starting_structure": "a calculated one from the Alexandria database"}, "values": {"barrier_eV": 0.92, "path_crosses_the_crystal": "in all three directions", "hops_calculated_in_DFT": [{"between": "two Mn sites", "length_Å": 2.7, "direction": "along ⟨110⟩", "saddle_above_the_lowest_form_eV": 0.92}], "neighbours_of_the_moving_atom": {"at_the_limiting_saddle": "4 Mn at 2.50 to 2.88 Å and 2 Ir at 2.51 Å", "nearest_other_atom_there": "Mn at 2.94 Å", "nearest_Mn_there_had_they_not_moved": "2.36 to 2.98 Å", "nearest_Mn_when_it_is_on_its_lattice_site": "8 at 2.70 Å"}, "size_correction_in_the_barrier_eV": 0.07, "by_the_learned_potential_alone": {"barrier_eV": 0.92, "energies_along_the_limiting_hop_without_size_correction_eV": [0.0, 0.19, 0.64, 0.85, 0.64, 0.19, 0.01], "limiting_hop_bows_by_Å": 0.0}}, "ground_state": {"method": "r²SCAN", "program": "dft", "energy_above_hull_meV_per_atom": 0, "magnetic_order": "ferrimagnetic"}, "notes_on_the_results": {"notes": ["The supercell's net moment is 55.5 μB with the vacancy at rest, and 55.5 at the saddle, where the moving Mn has 3.8. Each was started from one pattern of spins, and other states of the spins or orbitals, which weren't searched, could shift the barrier. Hops that differ only in the spins of their two sites count as one, so another of them may be lower.", "On the potential's vacancy and saddle, r²SCAN found forces of 0.16 eV/Å (rms). Relaxing them in r²SCAN moved atoms by up to 0.07 Å. That took 2 steps for the vacancy and 2 steps for the saddle.", "For such a defect a potential can be much farther from DFT than for a simple ion in a salt. To the potential this lattice is stretched, with a mean tension of 11.2 GPa, which can shift its own values. PET-OMat takes no spins as input, and learned mostly from parallel ones.", "In the supercell the potential has 0.85 eV for the saddle that limits its own easiest path, and on the same structures, with no atom moved, a second potential, MACE-MPA-0, has 0.81 eV.", "The search follows a limited number of forms and hops, and can miss a lower path. Of 3 candidate hops, 1 was followed to a saddle.", "The remaining notes are on the crystal's structure and ground state.", "A non-collinear magnetic order, of which none was calculated, is likely to be lower.", "In its magnetic order, a distortion strains the crystal by up to 2.2%, which is averaged out in the structure that is given."]}, "run_times": {"this_property": ["The learned potential PET-OMat, relaxations and nudged elastic bands for a vacancy's hops (63 atoms, at least 1 path, minima and saddles relaxed again with 255 atoms): 48 s on 16 vCPUs (AMD EPYC).", "The learned potential PET-OMat, finite-difference Hessian to precondition DFT's steps, 2 runs (63 atoms): 28 s each on 4 vCPUs (AMD EPYC).", "r²SCAN single point, 7 runs (63 atoms, 4×4×4 k-mesh, spin-polarised): 71 s to 9.2 min each on 16 vCPUs, summing to 22 min.", "Together these used 6.2 vCPU-hours."]}}